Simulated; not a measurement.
{"formula": "Cs2U3HfO12", "space_group": "R-3m", "property": "refractive index and optical absorption", "method": {"name": "r²SCAN with spin–orbit coupling, by independent particles, with the shift that would give HSE06's gap without the coupling, and without excitons, local fields or phonons", "program": "dft", "known_error": "In our tests it missed 15 measured gaps of compounds of Tl, Pb or Bi by 0.4 eV on average, mostly too low, and eight refractive indices were 4% too high."}, "notes": ["Each transition is smeared by 0.1 eV, which limits how well an onset is placed.", "The remaining notes are on the crystal's structure and ground state.", "Where empty 5f levels set the gap, that in r²SCAN can be far narrower than a hybrid functional's, and we haven't tested it against measurement.", "With spin–orbit coupling a gap in r²SCAN is usually too narrow, so it needn't be nearer the real one than the gap without."], "caution": "Some of these results are doubtful; see the notes after them.", "values": {"refractive_index_at_long_wavelengths": 1.96, "electronic_permittivity": 3.84, "refractive_index_at_589_nm": 2.02, "refractive_index_at_589_nm_by_polarisation": {"across c": 2.02, "along c": 2.01}, "birefringence_at_long_wavelengths": 0.003, "birefringence_at_589_nm": 0.015, "abbe_number": 22, "onset_of_direct_absorption_at_1_per_μm_eV": 3.55, "onset_above_band_gap_eV": 0.28, "onset_of_direct_absorption_at_10_per_μm_eV": 4.33, "direct_absorption_at_589_nm_per_μm": 0, "efficiency_of_an_ideal_solar_cell_0.5_μm_thick_by_direct_absorption_percent": 1.1}, "structure": {"cell": {"a": 7.924, "c": 18.533}, "sites": [["Cs", "6c", 0, 0, 0.3735], ["U", "9d", 0.5, 0, 0.5], ["Hf", "3a", 0, 0, 0], ["O", "18h", 0.1247, 0.8753, 0.9367], ["O", "18h", 0.1272, 0.8728, 0.1905]], "relaxed_in": "r²SCAN", "starting_structure": "a calculated one from the Alexandria database"}, "ground_state": {"method": "r²SCAN", "program": "dft", "energy_above_hull_meV_per_atom": 0, "magnetic_order": "none"}, "notes_on_the_results": {"notes": ["Every transition is moved up by 1.65 eV, which without the coupling would make the least direct gap 3.72 eV, as in HSE06. The coupling narrows r²SCAN's least direct gap by 0.42 eV, to 1.66 eV, which the shift makes 3.31 eV. It narrows r²SCAN's band gap by 0.45 eV, and the same change turns the 3.72 eV in HSE06 into 3.27 eV.", "Some polarisation reaches 1 per μm at 3.52 eV, and at 3.75 eV all of them do, a spread of 0.23 eV. By axis, it is first reached at 3.52 eV across c and 3.75 eV along c.", "Up to 10 eV, the mean ε₂, smoothed by 0.1 eV, has peaks of 3.2 at 6.2 eV and 3.8 at 7.9 eV.", "Without the coupling, by the same functional and shift, absorption would reach 1 per μm at 4.19 eV, which is 0.47 eV above its band gap of 3.72 eV; the spread between polarisations would be 0.24 eV; the index at 589 nm would be 2.03; the Abbe number would be 23.1; a film's efficiency would be 0.0%.", "With an empty 5f shell, the real absorption can begin far under HSE06's gap. UO₃'s begins about 1 eV under it (Wei et al., Chem. Sci. 16, 6744, 2025), and uranyl salts absorb from 2.5 eV (Skrodzki et al., Sci. Rep. 8, 11629, 2018), though our HSE06 gives UO₂F₂ a gap of 5.0 eV. r²SCAN misplaces the f levels of uranium, so the transitions from or to them are unreliable."]}, "run_times": {"this_property": ["HSE06 single point with band energies (18 atoms, 3×3×3 k-mesh, bands at 6 k-points): 2.0 min on 16 vCPUs (AMD EPYC).", "r²SCAN+SOC single point with band energies (18 atoms, 3×3×3 k-mesh, with a search for the band edges over many further k-points): 12 s on 16 vCPUs (AMD EPYC).", "r²SCAN+SOC single point with independent-particle optics (18 atoms, 50 k-points, 3,200-point k-mesh for the optics, 214 empty bands): 66 min on 32 vCPUs (AMD EPYC).", "r²SCAN single point with independent-particle optics (18 atoms, 50 k-points, 3,200-point k-mesh for the optics, 186 bands): 85 s on 16 vCPUs (AMD EPYC).", "r²SCAN single point with independent-particle optics (18 atoms, 4×4×4 k-mesh, 186 bands, k·p interpolation between the k-points): 1.8 min on 4 vCPUs (AMD EPYC).", "Together these used 36 vCPU-hours."]}}